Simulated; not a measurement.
{"formula": "Li3(TeO3)(OH)", "space_group": "P2_1/m", "property": "band gap under pressure", "method": {"name": "r²SCAN+rVV10, from cells of slightly less and more volume with the shape and atoms relaxed, at 0 K", "program": "dft", "known_error": "In our tests of r²SCAN on nine mostly stiff crystals without moments, the gap's dE/d ln V was on average 1.0 eV from the measured one and its dE/dP 7 meV per GPa, though a soft crystal's error per GPa can be many times that."}, "notes": ["Its molecules, chains or layers are only weakly bound to one another, so the modulus, and any slope per GPa, is rough.", "The slopes leave out spin–orbit coupling, which can change them.", "The remaining notes are on the crystal's structure and ground state.", "The gap in r²SCAN+rVV10 is typically 20 to 30% too narrow, by our tests."], "caution": "Some of these results are doubtful; see the notes after them.", "structure": {"cell": {"a": 5.388, "b": 6.299, "c": 6.55, "beta": 113.53}, "sites": [["Li", "2e", 0.2195, 0.25, 0.1508], ["Li", "4f", 0.2468, 0.5165, 0.8433], ["H", "2e", 0.0411, 0.25, 0.458], ["Te", "2e", 0.6728, 0.25, 0.6744], ["O", "2e", 0.0505, 0.25, 0.8144], ["O", "2e", 0.9806, 0.25, 0.2984], ["O", "4f", 0.4032, 0.5257, 0.1735]], "relaxed_in": "r²SCAN+rVV10", "starting_structure": "a measured one from the Crystallography Open Database"}, "values": {"gap_slope_with_pressure_meV_per_GPa": 28.3, "gap_slope_with_log_volume_eV": -0.86, "least_direct_gap_slope_with_log_volume_eV": 1.48, "hydrostatic_bulk_modulus_GPa": 30.3}, "ground_state": {"method": "r²SCAN+rVV10", "program": "dft", "energy_above_hull_meV_per_atom": 0, "band_gap_eV": 4.09, "band_gap_with_spin_orbit_eV": 4.08, "magnetic_order": "none"}, "notes_on_the_results": {"notes": ["With 2% less and more volume (steps of 0.02 in ln V), and the shape and atoms relaxed, the pressure changes by +0.67 and −0.54 GPa, which is a bulk modulus of 30.3 GPa. Each 1% of volume changes a by 0.20%, b by 0.11% and c by 0.57%, and the angles too.", "The r²SCAN+rVV10 gap changes by +17 meV when squeezed and by −18 meV when stretched, so dE/d ln V is −0.86 eV and dE/dP is 28.3 meV per GPa.", "The least direct gap changes by −27 meV when squeezed and by +32 meV when stretched, so its dE/d ln V is 1.48 eV and its dE/dP is −49.0 meV per GPa.", "A slope of under 1 eV in the volume is within the method's error, so even its sign is unsure."]}, "run_times": {"this_property": ["r²SCAN+rVV10 relaxation in a fixed cell, 9 runs (18 atoms, 180 k-points): from 11 s (1 step) to 30 s (7 steps) on 16 vCPUs (AMD EPYC), summing to 2.8 min.", "r²SCAN+rVV10 single point with band energies, 3 runs (18 atoms, 48 k-points, bands at 54 k-points): 4 to 8 s each on 16 vCPUs (AMD EPYC), summing to 19 s.", "Together these used 49 vCPU-minutes."]}}